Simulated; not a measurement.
{"series": "Core levels after a step on several surfaces: first Si(nPr)(OMe)₃ binds at X–H and loses OMe as MeOH; and in this step H₂O replaces the grafted group's OMe with OH, releasing MeOH", "what_changes": "the surface", "about": "These values are gathered from the members' own records, and the series may have further members that aren't given here. A pair of members is compared in the methods that have both. The methods disagree on it if two put it in opposite orders, each by more than any stated margin, and it's otherwise too close to tell if one is within that margin. Signs are counted likewise. A percentage is null where the mean size is within the margin. Agreement between methods doesn't show that they're right.", "quantities": [{"quantity": "Si 2p3/2 binding energy from the clean face's vacuum level, in eV", "methods_and_checks": ["Plane-wave PAW DFT in VASP 6.6.1, as the difference of total energies with and without a core hole, corrected on a surface for the hole's periodic images. Each functional takes the same structure, which r²SCAN+rVV10 in our DFT code relaxed, mostly from a learned potential's proposal. Each element's binding energies are tied to one measured line, so the functionals' agreement on their size shows little, and it's their changes between members that test them. The runs have a frozen core, and on our test molecules r²SCAN's 2p shifts of Al, Si, P and S were on average 6 to 7% larger than all-electron PySCF's, by up to 0.6 eV, and some metals' were off by as large a share or more. A small shift whose initial- and final-state parts nearly cancel can be off by a larger one. A member with unlike atoms of an element gives the sort that its note names. Unless the quantity names an element, that atom can be of another element from one member to the next, as the one that binds comes first. Outside metals each face has its own zero, its vacuum level, so a change of binding energy between faces includes that of their potentials, and spectra wouldn't show it as it stands. Members can differ in their site and coverage, and their own records have the known errors."], "members": [{"member": "amorphous SiO₂ with 4.1 OH per nm²", "note": "2p3/2 of Si in C4H11O2Si, bonded to 2 O and C, and to O of the surface; its sort is unchecked against measurements", "r²SCAN": 107.48, "HSE06": 107.53, "PBEsol": 107.32}, {"member": "α-cristobalite SiO₂(101) with 4.9 single silanols per nm²", "note": "2p3/2 of Si in C4H11O2Si, bonded to 2 O and C, and to O of the surface; its sort is unchecked against measurements", "r²SCAN": 107.78, "HSE06": 107.82, "PBEsol": 107.63}], "agreement": {"margin": 0.1, "all methods": {"on_each_member's_sign": {"agree": 2, "disagree": 0}, "on_each_pair's_order": {"agree": 1, "disagree": 0}}, "HSE06 against r²SCAN": {"on_each_member's_sign": {"agree": 2, "disagree": 0}, "on_each_pair's_order": {"agree": 1, "disagree": 0}, "mean_difference": 0.045, "mean_absolute_difference_as_percent_of_the_mean_size": 0.0, "mean_absolute_difference_in_changes_between_members_as_percent_of_their_mean_size": 3.3}, "PBEsol against r²SCAN": {"on_each_member's_sign": {"agree": 2, "disagree": 0}, "on_each_pair's_order": {"agree": 1, "disagree": 0}, "mean_difference": -0.155, "mean_absolute_difference_as_percent_of_the_mean_size": 0.1, "mean_absolute_difference_in_changes_between_members_as_percent_of_their_mean_size": 3.3}}}, {"quantity": "O 1s binding energy from the clean face's vacuum level, in eV", "methods_and_checks": ["Plane-wave PAW DFT in VASP 6.6.1, as the difference of total energies with and without a core hole, corrected on a surface for the hole's periodic images. Each functional takes the same structure, which r²SCAN+rVV10 in our DFT code relaxed, mostly from a learned potential's proposal. Each element's binding energies are tied to one measured line, so the functionals' agreement on their size shows little, and it's their changes between members that test them. The runs have a frozen core, and on our test molecules r²SCAN's 2p shifts of Al, Si, P and S were on average 6 to 7% larger than all-electron PySCF's, by up to 0.6 eV, and some metals' were off by as large a share or more. A small shift whose initial- and final-state parts nearly cancel can be off by a larger one. A member with unlike atoms of an element gives the sort that its note names. Unless the quantity names an element, that atom can be of another element from one member to the next, as the one that binds comes first. Outside metals each face has its own zero, its vacuum level, so a change of binding energy between faces includes that of their potentials, and spectra wouldn't show it as it stands. Members can differ in their site and coverage, and their own records have the known errors."], "members": [{"member": "amorphous SiO₂ with 4.1 OH per nm²", "note": "1s of O in C4H11O2Si, bonded to H and Si; its sort is unchecked against measurements", "r²SCAN": 538.09, "HSE06": 538.06, "PBEsol": 538.03}, {"member": "α-cristobalite SiO₂(101) with 4.9 single silanols per nm²", "note": "1s of O in C4H11O2Si, bonded to H and Si; its sort is unchecked against measurements", "r²SCAN": 538.33, "HSE06": 538.31, "PBEsol": 538.31}], "agreement": {"margin": 0.1, "all methods": {"on_each_member's_sign": {"agree": 2, "disagree": 0}, "on_each_pair's_order": {"agree": 1, "disagree": 0}}, "HSE06 against r²SCAN": {"on_each_member's_sign": {"agree": 2, "disagree": 0}, "on_each_pair's_order": {"agree": 1, "disagree": 0}, "mean_difference": -0.025, "mean_absolute_difference_as_percent_of_the_mean_size": 0.0, "mean_absolute_difference_in_changes_between_members_as_percent_of_their_mean_size": 4.2}, "PBEsol against r²SCAN": {"on_each_member's_sign": {"agree": 2, "disagree": 0}, "on_each_pair's_order": {"agree": 1, "disagree": 0}, "mean_difference": -0.04, "mean_absolute_difference_as_percent_of_the_mean_size": 0.0, "mean_absolute_difference_in_changes_between_members_as_percent_of_their_mean_size": 16.7}}}, {"quantity": "C 1s binding energy from the clean face's vacuum level, in eV", "methods_and_checks": ["Plane-wave PAW DFT in VASP 6.6.1, as the difference of total energies with and without a core hole, corrected on a surface for the hole's periodic images. Each functional takes the same structure, which r²SCAN+rVV10 in our DFT code relaxed, mostly from a learned potential's proposal. Each element's binding energies are tied to one measured line, so the functionals' agreement on their size shows little, and it's their changes between members that test them. The runs have a frozen core, and on our test molecules r²SCAN's 2p shifts of Al, Si, P and S were on average 6 to 7% larger than all-electron PySCF's, by up to 0.6 eV, and some metals' were off by as large a share or more. A small shift whose initial- and final-state parts nearly cancel can be off by a larger one. A member with unlike atoms of an element gives the sort that its note names. Unless the quantity names an element, that atom can be of another element from one member to the next, as the one that binds comes first. Outside metals each face has its own zero, its vacuum level, so a change of binding energy between faces includes that of their potentials, and spectra wouldn't show it as it stands. Members can differ in their site and coverage, and their own records have the known errors."], "members": [{"member": "amorphous SiO₂ with 4.1 OH per nm²", "note": "1s of C in C4H11O2Si, bonded to 2 H, C and Si; its sort is unchecked against measurements", "r²SCAN": 289.63, "HSE06": 289.69, "PBEsol": 289.71}, {"member": "α-cristobalite SiO₂(101) with 4.9 single silanols per nm²", "note": "1s of C in C4H11O2Si, bonded to 3 H and O; its sort is unchecked against measurements", "r²SCAN": 292.08, "HSE06": 292.11, "PBEsol": 291.98}], "agreement": {"margin": 0.1, "all methods": {"on_each_member's_sign": {"agree": 2, "disagree": 0}, "on_each_pair's_order": {"agree": 1, "disagree": 0}}, "HSE06 against r²SCAN": {"on_each_member's_sign": {"agree": 2, "disagree": 0}, "on_each_pair's_order": {"agree": 1, "disagree": 0}, "mean_difference": 0.045, "mean_absolute_difference_as_percent_of_the_mean_size": 0.0, "mean_absolute_difference_in_changes_between_members_as_percent_of_their_mean_size": 1.2}, "PBEsol against r²SCAN": {"on_each_member's_sign": {"agree": 2, "disagree": 0}, "on_each_pair's_order": {"agree": 1, "disagree": 0}, "mean_difference": -0.01, "mean_absolute_difference_as_percent_of_the_mean_size": 0.0, "mean_absolute_difference_in_changes_between_members_as_percent_of_their_mean_size": 7.3}}}, {"quantity": "shift from the substrate's own line, of a surface atom that the species has changed, in eV", "methods_and_checks": ["Plane-wave PAW DFT in VASP 6.6.1, as the difference of total energies with and without a core hole, corrected on a surface for the hole's periodic images. Each functional takes the same structure, which r²SCAN+rVV10 in our DFT code relaxed, mostly from a learned potential's proposal. Each element's binding energies are tied to one measured line, so the functionals' agreement on their size shows little, and it's their changes between members that test them. The runs have a frozen core, and on our test molecules r²SCAN's 2p shifts of Al, Si, P and S were on average 6 to 7% larger than all-electron PySCF's, by up to 0.6 eV, and some metals' were off by as large a share or more. A small shift whose initial- and final-state parts nearly cancel can be off by a larger one. A member with unlike atoms of an element gives the sort that its note names. Unless the quantity names an element, that atom can be of another element from one member to the next, as the one that binds comes first. Outside metals each face has its own zero, its vacuum level, so a change of binding energy between faces includes that of their potentials, and spectra wouldn't show it as it stands. Members can differ in their site and coverage, and their own records have the known errors."], "members": [{"member": "amorphous SiO₂ with 4.1 OH per nm²", "note": "1s of surface O bonded to Si, and to Si of the species; its sort is unchecked against measurements", "r²SCAN": -0.45, "HSE06": -0.44, "PBEsol": -0.42}, {"member": "α-cristobalite SiO₂(101) with 4.9 single silanols per nm²", "note": "1s of surface O bonded to Si, and to Si of the species; its sort is unchecked against measurements", "r²SCAN": -0.2, "HSE06": -0.22, "PBEsol": -0.19}], "agreement": {"margin": 0.1, "all methods": {"on_each_member's_sign": {"agree": 2, "disagree": 0}, "on_each_pair's_order": {"agree": 1, "disagree": 0}}, "HSE06 against r²SCAN": {"on_each_member's_sign": {"agree": 2, "disagree": 0}, "on_each_pair's_order": {"agree": 1, "disagree": 0}, "mean_difference": -0.005, "mean_absolute_difference_as_percent_of_the_mean_size": 4.6, "mean_absolute_difference_in_changes_between_members_as_percent_of_their_mean_size": 12.0}, "PBEsol against r²SCAN": {"on_each_member's_sign": {"agree": 2, "disagree": 0}, "on_each_pair's_order": {"agree": 1, "disagree": 0}, "mean_difference": 0.02, "mean_absolute_difference_as_percent_of_the_mean_size": 6.2, "mean_absolute_difference_in_changes_between_members_as_percent_of_their_mean_size": 8.0}}}]}